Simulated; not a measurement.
{"material": "Imm2 Cu₂SnTe₃(101) on Fm-3m NiSi₂(111)", "family": "joints between two conductors", "design": {"substrate": "NiSi2", "film": "Cu2SnTe3", "fit": 1}, "method": "One abrupt interface between two stoichiometric slabs in vacuum, at 0 K, with the film strained to the substrate. Each crystal was relaxed beforehand in r²SCAN+rVV10 in VASP. The learned potential PET-MAD ranked its faces and endings, and with D3 chose the arrangement, and but for a ferromagnet set the film's thinning and inner displacements and each slab's far face, which DFT holds as they are. r²SCAN+rVV10 in our DFT code (PAW, 480 eV, dipole correction) relaxed up to 6 Å on each side of the interface, and the same atoms of each slab alone, for up to three pairs of endings. The values are those of the pair with the highest work of separation less what its two cuts cost in the potential.", "check_against_measurements": {"summary": "The works were compared with published values for 30 pairs. The 6 pairs of solid elements, whose values rest on estimated surface energies, were 0.27 J/m² off (root mean square), but the 24 of a metal on a carbide, nitride or boride, mostly measured as liquid drops and then raised by 28% (the median by which the solid metals' calculated surface energies exceed their liquids' measured surface tensions), were 1.3 J/m² too high on average, and their differences hardly beat predicting none (1.15 against 1.26 J/m²). The work functions of 41 faces, nearly all of elements, were 0.31 eV off, and 0.11 eV too low on average. Works between other compounds, and the distance, are unchecked. About a fifth of the library was added after this comparison: most of its magnets, ordered alloys and semimetals, every crystal of over 24 atoms, and those with Pr, Nd or a noble gas.", "properties": {"work of separation": {"bar": "missed, with an error in a change of 1.18 J/m², against a bar of 0.45 and 1.44 for predicting no change", "least_change_taken_as_resolved": "1.45 J/m²"}, "contact potential": {"bar": "missed, with an error in a change of 0.41 eV, against a bar of 0.30 and 0.82 for predicting no change", "least_change_taken_as_resolved": "0.45 eV"}}}, "warnings": ["Nothing tests whether the two crystals would react, or whether this interface could be grown. Other faces, endings or oxygen contents can give very different values."], "substrate": {"formula": "NiSi2", "space_group": "Fm-3m", "lattice_lengths_A": [5.375, 5.375, 5.375], "face": "(111)", "cells_in_the_ending": 1, "outer_planes_before_relaxing": "Si, Ni at 0.8 Å, Si at 1.6 Å", "bare_work_function_eV": 4.65}, "film": {"formula": "Cu2SnTe3", "space_group": "Imm2", "lattice_lengths_A": [4.349, 12.919, 6.039], "face": "(101)", "cells_in_the_ending": 1, "outer_planes_before_relaxing": "Cu₂Sn, Te₃ at 0.9 Å", "bare_work_function_eV": 4.51}, "fit": "1 cell of Cu₂SnTe₃(101) on 4 of NiSi₂(111), with [1-1-1] along [10-1], in 50.0 Å² and 72 atoms; the film is strained by +2.1% and +1.9% in the plane and −1.3% along its normal", "values": {"work_of_separation_J_per_m2": 1.13, "shortest_distance_across_A": 2.4, "contact_potential_eV": -0.14}, "standard_errors": {}, "definitions": {"work_of_separation_J_per_m2": "The energy to part the interface into two relaxed slabs, with the film still strained.", "shortest_distance_across_A": "The shortest distance between an atom of the substrate and one of the film.", "contact_potential_eV": "The film's work function less the substrate's, on the bare faces that join."}, "search": ["the learned potential PET-MAD, with D3's dispersion, relaxed 32 placings, and has a work of separation of 1.26 J/m² for this one", "NiSi₂ ends, before relaxing and in one cell of its face, in Si, Ni at 0.8 Å, Si at 1.6 Å", "Cu₂SnTe₃ ends, before relaxing and in one cell of its face, in Cu₂Sn, Te₃ at 0.9 Å"], "other_endings": [], "bonding": "shortest distance across 2.40 Å (Cu–Si, the film's atom first); contacts within 1.17 times their covalent radii and 0.7 Å of both atoms' shortest: Cu–Si 6.0 per nm² at 2.40–2.52 Å, Cu–Ni 4.0 per nm² at 2.53–2.57 Å, Sn–Si 2.0 per nm² at 2.56 Å", "structure": {"cell_A": [[7.601, 0.0, 0.0], [-3.8, 6.582, 0.0], [0.0, 0.0, 38.4]], "symbols": "Si Ni Si Si Ni Si Si Ni Si Si Ni Si Si Ni Si Si Ni Si Si Ni Si Si Ni Si Si Ni Si Si Ni Si Si Ni Si Si Ni Si Si Ni Si Si Ni Si Si Ni Si Si Ni Si Te Te Te Sn Cu Cu Te Te Te Sn Cu Cu Te Te Te Sn Cu Cu Te Te Te Sn Cu Cu", "substrate_atoms": 48, "positions_from_the_learned_potential_A": [[-0.0, 2.2, 7.09], [7.6, 0.0, 7.85], [1.9, 1.1, 8.57], [7.6, 0.0, 10.14], [1.9, 1.1, 10.94], [-0.0, 2.2, 11.69], [1.9, 1.1, 13.24], [0.01, 2.2, 14.0], [0.0, 0.0, 14.78], [0.02, 2.23, 16.36], [-0.01, 0.03, 17.04], [1.9, 1.06, 17.9], [-1.9, 5.49, 7.09], [5.7, 3.3, 7.85], [-0.0, 4.39, 8.57], [5.7, 3.29, 10.14], [-0.0, 4.39, 10.94], [-1.9, 5.49, 11.69], [0.0, 4.39, 13.24], [-1.91, 5.49, 13.97], [5.7, 3.3, 14.74], [-1.92, 5.49, 16.31], [-1.9, 3.32, 17.0], [0.0, 4.39, 17.88], [3.8, 2.2, 7.09], [3.8, 0.0, 7.85], [5.7, 1.1, 8.57], [3.8, 0.0, 10.14], [5.7, 1.1, 10.94], [3.8, 2.2, 11.69], [5.7, 1.09, 13.25], [3.8, 2.19, 14.0], [-0.01, 6.58, 14.75], [3.81, 2.19, 16.36], [-0.04, 6.54, 17.0], [5.67, 1.12, 17.71], [1.9, 5.49, 7.09], [1.9, 3.3, 7.85], [3.8, 4.39, 8.57], [1.9, 3.29, 10.14], [3.8, 4.39, 10.94], [1.9, 5.49, 11.69], [3.79, 4.38, 13.24], [1.9, 5.48, 14.02], [1.91, 3.29, 14.82], [1.9, 5.46, 16.38], [1.95, 3.26, 17.14], [3.85, 4.42, 17.9], [2.56, 5.36, 31.31], [2.34, 1.09, 31.3], [-1.22, 3.44, 31.3], [5.03, 1.11, 30.58], [-2.59, 5.49, 30.47], [1.23, 3.29, 30.47], [1.33, 3.13, 27.89], [-2.76, 5.49, 27.88], [5.12, 1.25, 27.68], [-0.07, 5.41, 27.05], [3.73, 3.36, 26.96], [0.03, 1.1, 26.99], [0.03, 0.91, 24.42], [3.56, 3.24, 24.41], [0.02, 5.61, 24.19], [-1.35, 3.19, 23.53], [2.41, 1.12, 23.52], [2.54, 5.44, 23.58], [2.52, 5.38, 21.01], [2.19, 1.25, 20.87], [-1.19, 3.54, 20.76], [5.0, 1.12, 20.18], [-3.23, 6.28, 19.43], [1.31, 3.45, 19.61]], "relaxed_positions_A": [[-0.0, 2.2, 7.09], [7.6, 0.0, 7.85], [1.9, 1.1, 8.57], [7.6, 0.0, 10.14], [1.9, 1.1, 10.94], [-0.0, 2.2, 11.69], [1.89, 1.1, 13.24], [-0.0, 2.2, 14.03], [-0.01, 0.0, 14.81], [0.01, 2.23, 16.4], [-0.03, 0.03, 17.08], [1.89, 1.06, 17.89], [-1.9, 5.49, 7.09], [5.7, 3.3, 7.85], [-0.0, 4.39, 8.57], [5.7, 3.29, 10.14], [-0.0, 4.39, 10.94], [-1.9, 5.49, 11.69], [-0.0, 4.39, 13.25], [-1.93, 5.49, 13.98], [5.69, 3.31, 14.78], [-1.94, 5.49, 16.33], [-1.92, 3.32, 17.03], [-0.0, 4.39, 17.88], [3.8, 2.2, 7.09], [3.8, 0.0, 7.85], [5.7, 1.1, 8.57], [3.8, 0.0, 10.14], [5.7, 1.1, 10.94], [3.8, 2.2, 11.69], [5.7, 1.09, 13.26], [3.79, 2.19, 14.02], [-0.03, 6.57, 14.78], [3.79, 2.18, 16.39], [-0.05, 6.54, 17.03], [5.64, 1.11, 17.73], [1.9, 5.49, 7.09], [1.9, 3.3, 7.85], [3.8, 4.39, 8.57], [1.9, 3.29, 10.14], [3.8, 4.39, 10.94], [1.9, 5.49, 11.69], [3.79, 4.38, 13.24], [1.9, 5.48, 14.04], [1.9, 3.29, 14.84], [1.89, 5.46, 16.41], [1.93, 3.27, 17.15], [3.82, 4.43, 17.9], [2.62, 5.35, 31.35], [2.4, 1.08, 31.34], [-1.17, 3.43, 31.34], [5.09, 1.1, 30.62], [-2.53, 5.48, 30.51], [1.29, 3.28, 30.51], [1.39, 3.13, 27.93], [-2.7, 5.48, 27.92], [5.17, 1.24, 27.72], [-0.02, 5.41, 27.09], [3.79, 3.35, 27.01], [0.09, 1.09, 27.03], [0.09, 0.9, 24.47], [3.62, 3.23, 24.45], [0.08, 5.62, 24.24], [-1.29, 3.18, 23.56], [2.46, 1.12, 23.54], [2.6, 5.42, 23.6], [2.57, 5.42, 21.03], [2.24, 1.3, 20.92], [-1.14, 3.66, 20.76], [5.05, 1.19, 20.23], [-3.14, 6.27, 19.49], [1.34, 3.48, 19.65]], "largest_force_eV_per_A": 0.038}, "run_times": ["structure search with the learned potential PET-MAD and D3 (72 atoms): 161 s on 16 vCPUs (AMD EPYC).", "r²SCAN+rVV10 relaxation of a slab in our DFT code, 3 runs (24 to 72 atoms): 48 to 177 s each on 16 vCPUs (AMD EPYC).", "r²SCAN+rVV10 single point of a slab in our DFT code, 3 runs (24 to 72 atoms): 25 to 146 s each on 16 vCPUs (AMD EPYC)."]}